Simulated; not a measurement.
{"material": "amorphous Nb₃₅Ti₃₅Ta₃₀ oxide", "nominal_atomic_percent": {"Nb": 10.53, "O": 69.92, "Ta": 9.02, "Ti": 10.53}, "how_its_cells_were_made": "The learned potential PET-MAD-S 1.6 cooled 6 melts of about 102 atoms (starting temperature 4100 to 4500 K) at 90 to 99 K/ps, with its pressure corrected to DFT's, to 45% of their starting temperature, and then to 300 K in a few ps. VASP, in r²SCAN+rVV10 without spin, then relaxed each glass's atoms and volume at 0 K. Springs kept the hot anions from pairing. So fast a quench leaves more disorder than a real glass has, and the composition may really crystallise or unmix.", "cell": "Number 5 of 6. One cell's values scatter about the glass's.", "atoms_in_the_cell": {"Nb": 11, "O": 72, "Ta": 9, "Ti": 11}, "structure": {"method": "A learned potential's quench, last relaxed in r²SCAN+rVV10 by our DFT code.", "cubic_cell_side_angstrom": 11.272, "positions_angstrom": {"Nb": [[3.89, 9.47, 1.85], [4.38, 1.29, 2.83], [5.05, 4.81, 7.06], [10.06, 3.07, 0.86], [10.12, 7.64, 2.56], [11.26, 4.67, 7.76], [4.14, 4.38, 2.47], [6.46, 10.59, 8.69], [10.0, 9.39, 7.85], [11.13, 10.08, 4.82], [2.84, 7.88, 9.92]], "O": [[10.77, 11.25, 8.99], [4.07, 5.46, 5.18], [4.14, 6.28, 2.69], [5.21, 10.73, 10.07], [9.77, 2.22, 10.48], [2.93, 11.22, 2.26], [10.12, 10.88, 6.31], [7.71, 7.08, 9.86], [0.32, 10.46, 2.81], [3.16, 4.84, 7.3], [7.46, 1.49, 5.09], [2.81, 8.23, 8.11], [3.32, 3.43, 10.3], [6.34, 8.87, 8.01], [9.08, 1.79, 7.47], [0.95, 6.09, 7.1], [6.72, 9.66, 5.51], [10.34, 2.38, 5.05], [10.38, 5.71, 9.09], [4.52, 3.07, 3.95], [6.97, 4.02, 10.57], [8.15, 6.53, 5.63], [8.29, 3.91, 4.29], [0.34, 4.22, 0.41], [11.0, 3.8, 2.71], [10.08, 7.55, 0.64], [6.04, 3.7, 5.91], [5.46, 8.53, 1.38], [1.39, 9.21, 9.99], [9.67, 4.49, 6.74], [5.89, 6.46, 7.23], [2.08, 6.22, 10.05], [3.65, 8.83, 3.52], [2.41, 7.31, 5.3], [4.46, 0.49, 4.55], [9.02, 9.2, 2.46], [1.37, 0.59, 0.21], [1.17, 3.66, 6.13], [7.2, 9.61, 10.91], [1.42, 1.77, 3.59], [9.63, 0.04, 4.01], [0.62, 6.81, 2.33], [5.34, 3.87, 8.61], [0.36, 8.96, 6.88], [9.11, 5.09, 0.22], [2.15, 4.55, 3.72], [10.71, 8.35, 4.35], [5.5, 1.84, 0.04], [8.04, 0.36, 1.31], [2.57, 4.91, 1.16], [5.66, 0.31, 7.34], [7.39, 0.87, 9.84], [10.31, 10.29, 0.46], [1.66, 10.26, 5.2], [5.12, 4.54, 0.71], [10.12, 8.39, 9.4], [4.75, 7.58, 10.17], [8.45, 10.6, 8.37], [0.89, 3.7, 9.08], [6.23, 4.44, 2.81], [8.36, 3.23, 1.65], [5.23, 11.01, 1.68], [11.23, 5.31, 4.72], [5.86, 7.45, 4.76], [2.9, 8.65, 0.55], [8.76, 8.43, 6.94], [10.63, 1.43, 1.71], [3.98, 9.48, 6.21], [3.46, 2.61, 1.82], [6.23, 1.73, 2.77], [7.07, 6.59, 1.01], [9.15, 6.23, 3.14]], "Ta": [[6.59, 3.0, 4.22], [9.33, 5.26, 4.99], [9.44, 6.68, 10.38], [6.93, 7.89, 6.34], [6.37, 7.93, 11.09], [0.36, 10.64, 10.56], [6.48, 0.23, 0.25], [2.15, 5.32, 5.7], [7.21, 4.69, 1.0]], "Ti": [[5.18, 3.4, 10.44], [9.5, 10.92, 2.12], [4.2, 7.15, 4.26], [2.24, 8.82, 6.38], [5.24, 10.67, 5.78], [0.51, 3.18, 4.34], [1.15, 0.66, 2.17], [1.89, 4.41, 10.54], [1.04, 5.09, 2.18], [9.16, 1.15, 5.62], [9.12, 1.08, 9.06]]}}, "density": {"method": "The volume that VASP's r²SCAN+rVV10 gave after the learned potential's quench.", "known_error": "It was 4% from the measured density (root mean square) in 45 oxide glasses and dense films.", "g_per_cm3": 5.02}, "thermal_conductivity": {"method": "Calculated by the harmonic theory of Allen and Feldman, in r²SCAN+rVV10 without spin, by our plane-wave PAW DFT code. That relaxed the cell's atoms again at its volume, to 0.003 eV/Å, and found its force constants by perturbation theory, at 500 eV and Γ. They were interpolated to 4×4×4 wavevectors, with the long-ranged forces of the Born charges. A mode's diffusivity sums its couplings to the others by the heat flux, and we gave that sum's delta function a Gaussian's standard deviation of 1.1 meV, which is four spacings of the lower half of the modes. The modes have Bose–Einstein statistics, and the structure is frozen at every temperature. Anharmonicity, the long free paths of sound waves, any electrons' heat and a film's interfaces are left out.", "known_error": "It usually reads low, and it failed its check on films. For about 55 bulk oxide glasses at room temperature, it gave a median 0.8 of the measured value, and 0.65 to 1.1 for eight in ten. About a quarter of those were measured as diffusivities, which we multiplied by our own heat capacities. For 19 oxide and nitride films the median was 0.8 too, but that range was 0.5 to 1.6, and it predicted the changes between one laboratory's films no better than assuming none. In–Zn and In–Ga–Zn oxides read 0.45 to 0.75, and no oxide of Hf or Zr could be checked. Other temperatures are nearly unchecked, and the cold values can be much lower still, as Si₃N₄'s was at 100 K.", "at_300_k_w_per_m_k": 0.784, "along_x_y_and_z_at_300_k_w_per_m_k": [0.782, 0.71, 0.86], "by_temperature_w_per_m_k": {"100 K": 0.399, "150 K": 0.548, "200 K": 0.653, "250 K": 0.729, "300 K": 0.784, "400 K": 0.856, "500 K": 0.897, "600 K": 0.923}}, "dielectric_response": {"method": "Perturbation theory in r²SCAN+rVV10 by our DFT code, on a shifted 2×2×2 mesh, with the ions' part from the harmonic modes at Γ. One soft mode can dominate that part in a cell.", "known_error": "These weren't themselves checked against measurements. In 356 oxide cells both constants were a median 2% above those of a method in VASP, whose static constant erred by about 25% against measured oxides. That one was 1.6 to 1.8 times too high for five of nine films with much La or Zr, and only 0.4 to 0.6 of the four highest measured constants, those of Nb₂O₅, SrTa₂O₆, LaLuO₃ and a bismuth borate.", "electronic_dielectric_constant": 4.58, "static_dielectric_constant": 23.1, "mean_born_charges_e": {"Nb": 6.04, "O": -2.53, "Ta": 6.35, "Ti": 5.31}}, "run_times": ["r²SCAN+rVV10 relaxation, perturbation theory with a field and Allen–Feldman sums in our DFT code (103 atoms): 604 s on 16 vCPUs (AMD EPYC)."]}